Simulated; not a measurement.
{"formula": "Sr3PuO6", "space_group": "R-3", "property": "magnetic ground state among collinear orders", "method": {"name": "r²SCAN", "program": "dft", "known_error": "On compounds of Ce, Yb and the actinides in our tests, it told rightly whether a magnet has a net moment or is an antiferromagnet in 29 of 41, and gave moments to 30 of 43 that have no magnetic order."}, "notes": ["The moments are spins alone, and a site's is that within a sphere whose radius is about 0.4 of its atom's shortest bond.", "A label such as Pu1 counts that element's sites, in the structure's order.", "The values with spin–orbit coupling rest on a further run, with no atom moved and the spins started along c. All the others leave it out. A small change in an actinide's spin doesn't show that the coupling matters little.", "A partly filled 5f shell has several states in r²SCAN, and a calculation can end in one that is up to 0.1 eV per atom above the lowest, with another gap and another ranking of the magnetic orders.", "The moments on plutonium are the spins alone, without the orbital moment, which opposes the spin and is usually as large or larger. The real moments on plutonium, and their order, may be quite different, or they may vanish.", "r²SCAN puts the filled 5f levels of plutonium too high and the empty ones too low, so the real gap may be much wider than r²SCAN's, as it was by 1.5 to 2 eV in our tests of three dioxides."], "caution": "Some of these results are doubtful; see the notes after them.", "values": {"magnetic_order": "ferromagnetic", "kind_of_order_is_decided_in_this_method": false, "net_moment_μB_per_formula_unit": 2.0, "magnetisation_T": 0.13, "site_moments_μB": {"Pu1": 2.07, "Pu2": 2.08, "O1": -0.07, "O2": -0.07}, "with_spin_orbit": {"sizes_of_spin_moments_μB": {"Pu": {"from": 0.0, "to": 1.89}}, "net_spin_moment_μB_per_formula_unit": 0.93}, "without_it_on_the_same_k_points": {"sizes_of_spin_moments_μB": {"Pu": 2.07}, "net_spin_moment_μB_per_formula_unit": 2.0}, "list_of_orders_from_another_structure_or_filling": [{"order": "parallel spins", "energy_meV_per_magnetic_atom": 0}, {"order": "spins opposed in none of the Pu1–Pu2 pairs at 5.93 Å and 2/3 at 6.13 Å", "energy_meV_per_magnetic_atom": 0.1}, {"order": "spins opposed in all of the Pu1–Pu2 pairs at 5.93 Å and 1/3 at 6.13 Å", "energy_meV_per_magnetic_atom": 0.3}, {"order": "spins opposed in half of the Pu1–Pu2 pairs at 5.93 Å and half at 6.13 Å", "energy_meV_per_magnetic_atom": 0.3}]}, "structure": {"cell": {"a": 10.051, "c": 11.853}, "sites": [["Sr", "18f", 0.0379, 0.2678, 0.2101], ["Pu", "3a", 0, 0, 0], ["Pu", "3b", 0, 0, 0.5], ["O", "18f", 0.0255, 0.1742, 0.8929], ["O", "18f", 0.0283, 0.1891, 0.4082]], "relaxed_in": "r²SCAN", "starting_structure": "a calculated one from the Alexandria database"}, "ground_state": {"method": "r²SCAN", "program": "dft", "energy_above_hull_meV_per_atom": 0}, "notes_on_the_results": {"notes": ["By their coarse meshes of k-points, the list's energies can be several meV off.", "The runs in the list of orders had another structure, spin state or filling of the orbitals than the ground state, so their energies don't measure the coupling of its spins.", "The lowest orders that were compared lie within 1 meV per magnetic atom of each other, so in this method the crystal would order only below about 10 K, if at all, unless other pairs of spins couple more strongly.", "The magnetic order is undecided, since the lowest states are too close to rank with confidence. One of them has opposed spins and no net moment, and the values are for another.", "This is the lowest state found from 15 collinear starts. The list's distances and energies, per Pu, are from rougher runs with fewer k-points, on one structure close to the final one. With the two compared states relaxed and with the full k-points, the best other state lies within 0.1 meV per Pu of it. In the rougher runs, an opposed order at +0.3 meV per Pu has a gap in r²SCAN that is 0.09 eV wider than parallel spins'. The list leaves out further states, from +0.3 up.", "Parallel spins gain 123 meV per Pu on leaving the crystal's symmetry, under which the electrons share a degenerate level's orbitals equally. That comes from filling some of those orbitals rather than others, together with the distortion, and mostly from the filling if the atoms hardly move.", "Spin–orbit coupling, which the search of orders leaves out, splits an f shell's levels by itself, so the real crystal may gain nothing by distorting.", "A distortion to a lower symmetry shifts atoms by up to 0.01 Å, which is averaged out in the structure that is given."]}}